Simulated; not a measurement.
{"title": "Diffusion of Sn through RuAl, by Ru vacancies", "series": ["Guests in RuAl, on the Ru site", "Sn in intermetallic compounds, on a host atom's site"], "method": "Plane-wave PAW DFT in our DFT code, in a neutral periodic cell of the ideal crystal, of fixed size, at 0 K, with no zero-point energy or spin–orbit coupling. The learned potential PET-MAD-S 1.6 proposed starting structures, and gives none of the values. r²SCAN relaxed them with quicker settings: a 2×2×2 k-mesh, a smearing of 0.2 eV, coarser grids, larger cores for a host's late metals, and plane waves that fade out around 390 eV. r²SCAN's energies are single points at those structures, on a 5×5×5 mesh (interpolated from a coarser one) with that cutoff at 450 eV and a search for lower electronic and magnetic states, and are extrapolated from a smearing of 0.1 eV to none. PBEsol, RPBE and optB86b-vdW gave single points on the coarse mesh, with spin only where r²SCAN has moments and with those structures stretched to each one's own lattice, and take r²SCAN's correction for the mesh.", "search": "The potential found 7 forms and tried 42 paths between them. r²SCAN then made 8 relaxations, screened the saddles that could matter by single points, and made 2 climbing-image elastic bands, from bent starts. No saddle's vibrations were calculated. The search allows one vacancy, within 5.4 Å of the guest, and at most one host atom on a wrong site, so it leaves out clusters of vacancies. This is diffusion through the perfect lattice, while in a real film grain boundaries are often much faster.", "definitions": "The migration barrier is the highest saddle of the lowest path found on which the guest can travel without end, over the defect's lowest form. The pair has to travel as a whole, so the vacancy must also get round the guest, or leave it and come back. A binding energy is positive where the two attract. The activation energies are the highest saddle over the lone guest on its site, with and without the cost of making the vacancy, and hold at low temperature while few guests are paired. But where a vacancy costs less than the binding energy, most guests on these sites are paired in equilibrium, so the one with equilibrium vacancies counts from the pair, and equals the migration barrier. Clusters aren't allowed for. A guest that prefers another sort of site has to pay that difference too. A removed host atom goes to a reservoir at either of two limits. Each is where the host meets that pure element (hexagonal close-packed Ru; face-centred cubic Al) or, if that comes first, where the other element's vacancies cost nothing. Each method has its own limits, which are named as in r²SCAN. These are outer bounds, which ignore antisites, the host's other compounds and any that the guest would form. A relaxation volume is by how much the defect would swell a free crystal, and directions are on the conventional cell's three axes.", "known_errors": "Against measurements, the main method's activation energies with equilibrium vacancies, taken at a pure element's chemical potential or midway between the two and not at these records' narrower limits, were 51% off on average (2.25 eV, and at worst 101% too high, for Mo in MoSi₂) for 10 cases in TiC, ZrC, NbC, NiAl, MoSi₂, TiSi₂, CoSi₂ and TiN, and 9 were too high. That misses our mark for the values. The other functionals erred alike. The cell's size and the search's limits explain a part. The rest, which wasn't tested, is probably that real samples are off stoichiometry, and diffuse by clusters of defects or along boundaries. So diffusion in a real film may be many decades faster. The barrier wasn't checked apart from the other terms. In tests, a final mesh 1.6 times as dense moved 9 barriers by 0.01 eV on average (0.4% of their size, and 0.03 eV at most), and 21 vacancies' formation energies by 0.03 eV on average (1.4% of their size, and 0.13 eV at most). Cells of twice the size moved 14 barriers by 0.09 eV on average (3.0% of their size, and 0.39 eV at most), and 12 vacancies' formation energies by 0.07 eV on average (2.3% of their size, and 0.29 eV at most). VASP in our DFT code's place moved 7 barriers by 0.01 eV on average (0.3% of their size, and 0.02 eV at most), and 4 vacancies' formation energies by 0.01 eV on average (0.3% of their size, and 0.02 eV at most). The search can miss a lower path or form. Of 53 routes that a test searched again, twice as hard and with other potentials, 4 ended with a saddle or a resting form over 0.1 eV lower, and 2 with one that much higher, by up to 23% of the barrier. Binding energies are less sure in proportion. The denser mesh moved 7 of them by 0.03 eV on average (9% of their size, and 0.06 eV at most), and the larger cells moved 10 by 0.04 eV (10%, and 0.14 eV at most).", "doubts": ["Some of these results are doubtful; see the notes after them."], "host": {"name": "RuAl", "structure": "CsCl type", "space_group": "Pm-3m (221)", "r²SCAN lattice constants, Å": [2.983, 2.983, 2.983], "r²SCAN bulk modulus, GPa": 220, "supercell": "108 sites, at least 12.66 Å from their images", "formation energy, eV per atom": {"r²SCAN": -0.71, "PBEsol": -0.63, "RPBE": -0.63, "optB86b-vdW": -0.63}, "r²SCAN mean Bader charges, e": {"Ru": -2.12, "Al": 2.12}, "r²SCAN chemical potentials, in eV from the pure elements'": {"Ru-rich": {"Ru": 0.0, "Al": -1.42}, "Al-rich": {"Ru": -1.42, "Al": 0.0}}}, "values": {"migration barrier, eV": {"r²SCAN": 2.44, "PBEsol": 2.54, "RPBE": 2.27, "optB86b-vdW": 2.36}, "vacancy's formation energy, eV": {"against pure Ru": {"r²SCAN": 1.78, "PBEsol": 1.76, "RPBE": 1.62, "optB86b-vdW": 1.69}, "Ru-rich": {"r²SCAN": 1.78, "PBEsol": 1.76, "RPBE": 1.62, "optB86b-vdW": 1.69}, "Al-rich": {"r²SCAN": 0.35, "PBEsol": 0.51, "RPBE": 0.35, "optB86b-vdW": 0.44}}, "activation energy with equilibrium vacancies, eV": {"Ru-rich": {"r²SCAN": 3.96, "PBEsol": 4.07, "RPBE": 3.66, "optB86b-vdW": 3.84}, "Al-rich": {"r²SCAN": 2.54, "PBEsol": 2.82, "RPBE": 2.4, "optB86b-vdW": 2.58}}, "activation energy at a fixed concentration of vacancies, eV": {"r²SCAN": 2.18, "PBEsol": 2.3, "RPBE": 2.05, "optB86b-vdW": 2.14}, "r²SCAN binding energy of a pair 5.17 Å apart, eV": 0.16, "the path's highest hop that moves the guest": {"in which": "the guest moves 3.18 Å", "its top over the lowest pair, eV": {"r²SCAN": 2.32, "PBEsol": 2.29, "RPBE": 2.07, "optB86b-vdW": 2.15}}, "directions": "That barrier is for travel in all three dimensions.", "agreement": "r²SCAN, PBEsol, RPBE and optB86b-vdW put the migration barrier from 2.27 to 2.54 eV, a spread of 11% of r²SCAN's value."}, "rates": {"about": "Each is log₁₀ of a rate in s⁻¹, as ν exp(−E/kT) with that functional's energy. ν is 3.6 THz, the frequency in a sine-shaped well of the limiting hop's r²SCAN height, length and mass. That leaves out the entropy and the number of equivalent hops, which can add two or more decades, and an error of 0.1 eV is 0.75 decades at 400 °C.", "one pair's passages over the highest saddle": {"100 °C": {"r²SCAN": -20.3, "PBEsol": -21.7, "RPBE": -18.1, "optB86b-vdW": -19.4}, "400 °C": {"r²SCAN": -5.7, "PBEsol": -6.4, "RPBE": -4.5, "optB86b-vdW": -5.1}, "800 °C": {"r²SCAN": 1.1, "PBEsol": 0.7, "RPBE": 1.9, "optB86b-vdW": 1.5}}}, "the lowest form, in r²SCAN": {"form": "The guest is on a site of Ru, 0.1 Å from its centre. Empty site: Ru (3.1 Å from the guest).", "guest's nearest atoms' distances, Å": {"Al": [2.75, 2.75, 2.75, 2.75, 2.83, 2.83, 2.83, 2.83], "Ru": [2.81, 2.85, 2.85, 2.85, 2.85]}, "guest's Bader charge, e": -0.53, "guest's Bader volume, Å³": 21.1, "guest's moment, μB": 0.0, "relaxation volume, Å³": 7.8, "atoms around the guest (x y z from it, Å)": "Al 1.62 -1.62 -1.53; Al -1.62 1.62 -1.53; Al 1.62 1.62 -1.53; Al -1.62 -1.62 -1.53; Ru 0.00 0.00 -2.81; Al -1.61 -1.61 1.69; Al 1.60 -1.61 1.69; Al -1.60 1.61 1.69; Al 1.61 1.60 1.69; Ru 0.00 2.85 0.11; Ru -2.85 0.00 0.11; Ru 2.85 0.00 0.11; Ru 0.00 -2.85 0.11"}, "the highest saddle, in r²SCAN": {"on a hop in which": "an atom of Ru moves 2.94 Å", "that atom's nearest atoms' distances, Å": {"Al": [2.38, 2.38, 2.39, 2.39]}, "guest's nearest atoms' distances, Å": {"Al": [2.78, 2.78, 2.78, 2.78, 2.79, 2.79, 2.79, 2.8], "Ru": [2.83, 2.84, 2.86, 2.92, 2.92, 3.35]}, "guest's Bader charge, e": -0.46, "guest's Bader volume, Å³": 20.5, "guest's moment, μB": 0.0, "relaxation volume, Å³": 11.1, "atoms around the guest (x y z from it, Å)": "Al -1.60 -1.63 -1.58; Al -1.58 1.78 1.43; Al -1.60 1.63 -1.58; Al -1.58 -1.78 1.44; Al 1.60 -1.61 1.63; Al 1.60 1.61 1.63; Al 1.63 -1.60 -1.61; Al 1.63 1.60 -1.61; Ru -2.83 0.00 0.07; Ru 2.84 0.00 0.05; Ru 0.00 0.00 -2.86; Ru 0.05 -2.92 -0.01; Ru 0.05 2.92 -0.01; Ru -1.44 0.00 3.02"}, "path": {"about": "Energies here are r²SCAN's with the quicker settings, over form A, which is the lowest with the final ones. These hops can be repeated without end, and each round advances the guest by 1.72 Å along [1 -1 -1] on average.", "forms": {"A": {"energy, eV": 0.0, "form": "The guest is on a site of Ru, 0.1 Å from its centre. Empty site: Ru (3.1 Å from the guest)."}, "B": {"energy, eV": 0.17, "form": "The guest is on a site of Ru, 0.01 Å from its centre. Empty site: Ru (4.2 Å from the guest)."}}, "hops": [{"from": "A", "to": "B", "in which": "an atom of Ru moves 2.94 Å", "top, eV": 2.37}, {"from": "B", "to": "A", "in which": "an atom of Ru moves 2.94 Å", "top, eV": 2.37}, {"from": "A", "to": "A", "in which": "the guest moves 3.18 Å", "top, eV": 2.29}]}, "notes_on_the_results": {"doubts": ["A host atom's hop limits the path, and atoms can take wrong sites well under its top. Cycles with two host atoms on wrong sites weren't tried, so the barrier is an upper bound."]}, "run_times": ["r²SCAN relaxation of the perfect supercell, in our DFT code (108 atoms): 33 s on 16 vCPUs (AMD EPYC).", "r²SCAN single points at the full cutoff, on the fine mesh with a search for lower electronic states, and on the coarse mesh, in our DFT code, 7 runs (107 to 108 atoms): 848 to 1,784 s each on 16 vCPUs (AMD EPYC).", "single points in PBEsol, RPBE, optB86b-vdW, in our DFT code, 4 runs (107 to 108 atoms): 70 to 543 s each on 8 vCPUs (AMD EPYC).", "relaxations of a reference crystal or molecule in each functional, in our DFT code, 8 runs (2 to 4 atoms): 5 to 54 s each on 8 vCPUs (AMD EPYC).", "a search for forms and paths with the learned potential PET-MAD-S 1.6, which only proposes structures (107 atoms): 619 s on 8 vCPUs (AMD EPYC).", "a stretch of the search for the lowest path, which is many r²SCAN relaxations and elastic bands, in our DFT code (107 atoms): 525 s on 16 vCPUs (AMD EPYC).", "a search for single sites' forms with the learned potential PET-MAD-S 1.6, which only proposes structures, 2 runs (107 to 108 atoms): 48 to 161 s each on 4 vCPUs (AMD EPYC, Intel Xeon).", "r²SCAN relaxations of one site, in our DFT code, 2 runs (107 to 108 atoms): 47 to 70 s each on 8 vCPUs (AMD EPYC)."]}